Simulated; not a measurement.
{"formula": "Fe2Ni2Pd3", "space_group": "C2/m", "property": "electric field gradients and quadrupole couplings", "method": {"name": "r²SCAN", "program": "our DFT code", "known_error": "In our tests on 74 crystals, none a known magnet or with a U, 83 quadrupole couplings lay typically 10% from the measured ones, but small ones can be far off, and in four salts with nearly degenerate d orbitals Fe's Mössbauer splittings were mostly 1.6 to 3 times too large."}, "notes": ["The gradients are for atoms at rest. Vzz is the tensor's principal value of largest size. A coupling is the size of eQVzz/h, for the isotope's tabulated quadrupole moment Q (Stone, IAEA, INDC(NDS)-0833, 2021). A site's number counts its element's sites in the structure's order.", "The gradient at Ni is less sure than the known error says. In our repeats of gradients over 0.3 × 10²¹ V/m² that passed our other checks, our DFT code's and VASP's sizes differed by over a quarter at 17 of 48 sites of Ni and 12 of 44 of Ir, against 4% of all others.", "The gradients are those of the magnetic state, whose order, uneven filling of the orbitals or slight distortion can give a site a gradient or an asymmetry that the structure's symmetry forbids. Where it makes a site's atoms differ, the largest is given. An NQR line leaves out the hyperfine field of that order, which would split it.", "The remaining notes are on the crystal's structure and ground state.", "r²SCAN puts the magnetic metals Cr, Fe and Co too low in energy beside many of their compounds, so one that has been made can seem unstable, most of all where that element is among its competing phases.", "r²SCAN can give a metal moments that are too large, or that the real one lacks, and can choose the wrong order."], "caution": "Some of these results are doubtful; see the notes after them.", "values": {"sites": {"Fe": {"Vzz_1e21_V_per_m2": -1.06, "asymmetry": 0.48}, "Ni": {"Vzz_1e21_V_per_m2": -2.45, "asymmetry": 0.23, "Vzz_axis": "at 35° to its shortest bond (to Fe)", "isotope": "61Ni", "quadrupole_coupling_size_MHz": 9.58, "highest_NQR_line_MHz": 4.83}, "Pd1": {"Vzz_1e21_V_per_m2": 4.6, "asymmetry": 0.58, "isotope": "105Pd", "quadrupole_coupling_size_MHz": 73.3, "highest_NQR_line_MHz": 20.8}, "Pd2": {"Vzz_1e21_V_per_m2": 2.12, "asymmetry": 0.83, "isotope": "105Pd", "quadrupole_coupling_size_MHz": 33.8, "highest_NQR_line_MHz": 9.2}}}, "structure": {"cell": {"a": 8.248, "b": 3.811, "c": 5.919, "beta": 100.52}, "sites": [["Fe", "4i", 0.2926, 0, 0.8284], ["Ni", "4i", 0.1442, 0, 0.4357], ["Pd", "2a", 0, 0, 0], ["Pd", "4i", 0.416, 0, 0.2797]], "relaxed_in": "r²SCAN", "starting_structure": "a calculated one from the Alexandria database"}, "ground_state": {"method": "r²SCAN", "program": "our DFT code", "energy_above_hull_meV_per_atom": 74, "magnetic_order": "ferromagnetic"}, "notes_on_the_results": {"notes": ["By Löwdin's projections, Ni's d orbitals hold 8.81 electrons, and dxy + dx²−y² − (dxz + dyz)/2 − dz² is −0.07, with z along the axis of Vzz. These counts move charge from anions to cations, so they compare only between sites with like neighbours, and to about 0.03 electron. A positive imbalance makes Vzz more positive, but uneven p orbitals, which aren't counted, often outweigh it.", "The gradient at Pd1 and Pd2 is what is left of large parts that cancel. In our repeats of gradients over 0.3 × 10²¹ V/m² that passed our other checks, our DFT code's and VASP's sizes differed by over a quarter at 3 of 36 sites of Pd and 12 of 55 of Pt.", "At Fe, Pd1 and Pd2, a coarser mesh of k-points may change the gradient by up to a quarter, or by 0.04 × 10²¹ V/m² where it is small.", "Where the asymmetry is near 1, Vzz's sign and axis say little."]}, "run_times": {"this_property": ["Our DFT code, r²SCAN single point with electric field gradients, 2 runs (7 atoms, spin-polarised): 1.8 min (2,160 k-points) and 4.5 min (4,608 k-points) on 16 vCPUs (AMD EPYC).", "Our DFT code, r²SCAN single point (7 atoms, 980 k-points, spin-polarised): 87 s on 16 vCPUs (AMD EPYC).", "Together these used 2.1 vCPU-hours."]}}